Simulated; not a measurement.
{"formula": "RbKMoS4", "space_group": "P2_1/m", "property": "effective masses", "method": {"name": "r²SCAN+rVV10 without spin–orbit coupling or phonons, as the bare bands' conductivity masses, averaged over each edge's carriers at 300 K", "program": "The DFT code and BoltzTraP2 26.3.1", "known_error": "In our tests against HSE06 with spin–orbit coupling, r²SCAN's mean masses were 8% off for the electrons of 12 semiconductors and 13% off for the holes of nine, which were mostly too light."}, "notes": ["A carrier's mass is the harmonic mean over directions.", "The distance to the next band is the least at one k-point, among the states within 0.1 eV of the edge.", "Coordinates of k are in the reciprocal axes of the conventional cell.", "The remaining notes are on the crystal's structure and ground state.", "The gap in r²SCAN+rVV10 is typically 20 to 30% too narrow, by our tests."], "structure": {"cell": {"a": 6.455, "b": 6.859, "c": 9.632, "beta": 111.12}, "sites": [["Rb", "2e", 0.1266, 0.25, 0.3905], ["K", "2e", 0.2993, 0.25, 0.9889], ["Mo", "2e", 0.6661, 0.25, 0.7746], ["S", "2e", 0.8235, 0.25, 0.0197], ["S", "2e", 0.9167, 0.25, 0.6706], ["S", "4f", 0.4544, 0.5059, 0.7038]], "relaxed_in": "r²SCAN+rVV10", "starting_structure": "a calculated one from the Alexandria database"}, "values": {"electron_mass_mₑ": 2.0, "electron_masses_by_direction_mₑ": {"along b": 0.87, "at 11° from the normal to the ab plane": 4.2, "at 11° from a": 11}, "electron_density_of_states_mass_mₑ": 3.9, "effective_density_of_conduction_states_at_300_K_per_cm3": 2e+20, "conduction_bottom_at": "near k = (0.15, 0, −0.23)", "distance_to_the_next_conduction_band_eV": 0.06, "hole_mass_mₑ": 1.3, "hole_masses_by_direction_mₑ": {"along b": 0.7, "at 3° from a": 1.2, "at 3° from the normal to the ab plane": 28}, "hole_density_of_states_mass_mₑ": 2.7, "effective_density_of_valence_states_at_300_K_per_cm3": 1.1e+20, "valence_top_at": "zone-boundary point k = (0.5, 0, 0)", "distance_to_the_next_valence_band_eV": 0.0}, "ground_state": {"method": "r²SCAN+rVV10", "program": "dft", "energy_above_hull_meV_per_atom": 1, "magnetic_order": "none"}, "run_times": {"this_property": ["r²SCAN+rVV10 single point with band energies, 5 runs (14 atoms, 24 k-points): from 6 s (bands at 48 k-points) to 19 s (bands at 320 k-points) on 16 vCPUs (AMD EPYC), summing to 62 s.", "r²SCAN+rVV10 single point with band energies (14 atoms, 24 k-points, bands at 1 k-point): 10 s on 4 vCPUs (Intel Xeon).", "BoltzTraP2, band interpolation and Boltzmann transport (14 atoms, 8 bands, 551 irreducible k-points): 5 s on 4 vCPUs (Intel Xeon).", "Together these used 18 vCPU-minutes."]}}